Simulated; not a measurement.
{"formula": "(H3O)CdCl3", "space_group": "Pnma", "property": "relaxed structure and formation energy", "method": {"name": "r²SCAN+rVV10", "program": "dft", "known_error": "On molecular and organic crystals with hydrogen in our tests, none with a Hubbard U, it put 14 formation energies 0.1 eV per atom below their measured enthalpies, and made volumes 5% too small, on average. Its competing phases and elements may have used any of our builds. Put on one zero, their energies agreed within 0.13 meV per atom in nine of ten, but about one magnetic run in fifty ended in another state."}, "notes": ["The hull is built from a list of measured and predicted phases of these elements, in the same method. Most of those were relaxed by a learned potential and then loosely by DFT, which in a few left the potential's cell as it was.", "The formation energy leaves out zero-point energy, which matters with so much hydrogen.", "A label such as H1 counts that element's sites, in the structure's order.", "The formation energy is relative to hcp Cd, O₂ molecules, H₂ molecules and Cl₂ molecules.", "Our list of phases has no other structure of this formula, so none was compared.", "The gap in r²SCAN+rVV10 is typically 20 to 30% too narrow, by our tests."], "caution": "Some of these results are doubtful; see the notes after them.", "structure": {"cell": {"a": 8.803, "b": 4.044, "c": 14.829}, "sites": [["Cd", "4c", 0.2025, 0.25, 0.026], ["O", "4c", 0.4505, 0.25, 0.799], ["H", "4c", 0.4374, 0.25, 0.7321], ["H", "8d", 0.0197, 0.0546, 0.6883], ["Cl", "4c", -0.0153, 0.25, 0.9031], ["Cl", "4c", 0.1566, 0.25, 0.4635], ["Cl", "4c", 0.3108, 0.25, 0.1891]], "relaxed_in": "r²SCAN+rVV10", "before_relaxation": {"source": "a calculated one from the Materials Project", "space_group": "Pnma", "cell": {"a": 8.492, "b": 4.075, "c": 15.748}, "sites": [["Cd", "4c", 0.1743, 0.25, 0.0528], ["O", "4c", 0.4466, 0.25, 0.8324], ["H", "4c", 0.3334, 0.25, 0.8184], ["H", "8d", 0.0097, 0.0469, 0.6882], ["Cl", "4c", 0.0219, 0.25, 0.8959], ["Cl", "4c", 0.1704, 0.25, 0.4959], ["Cl", "4c", 0.3227, 0.25, 0.2107]]}}, "values": {"formation_energy_eV_per_atom": -1.115, "energy_above_hull_meV_per_atom": 26, "cohesive_energy_eV_per_atom": 3.01, "band_gap_eV": 4.14, "gap_is_direct": false, "least_direct_gap_eV": 4.24, "density_g_per_cm3": 2.99, "volume_Å3_per_atom": 16.49, "magnetic_order": "none", "dimensions_of_bonding": 1, "is_polar": false, "nearest_neighbours_Å": {"O–H": 1.0, "H–Cl": 1.93, "Cd–Cl": 2.55}, "neighbours": {"Cd": "6 Cl at 2.55 to 2.81 Å [CdCl₆ octahedron, uneven bonds, angles 80 to 105°]", "O": "3 H (1 at 1.00 and 2 at 1.02 Å)", "H1": "1 O at 1.00 Å, facing 1 Cl at 2.05 Å (O–H···Cl 162°)", "H2": "1 O at 1.02 Å, facing 1 Cl at 1.93 Å (O–H···Cl 163°)", "Cl1": "1 H at 2.05 Å (bonded to another atom) and 3 Cd (1 at 2.65 and 2 at 2.81 Å)", "Cl2": "2 Cd at 2.55 Å (105° apart)", "Cl3": "2 H at 1.93 Å (bonded to other atoms) and 1 Cd at 2.60 Å"}, "lowest_mixture_of_other_formulas": [{"formula": "(H3O)Cl", "space_group": "R3m", "share_of_atoms": 0.625, "formation_energy_eV_per_atom": -0.969, "structure_is_from": "the Materials Project"}, {"formula": "CdCl2", "space_group": "R-3m", "share_of_atoms": 0.375, "formation_energy_eV_per_atom": -1.429, "structure_is_from": "the Materials Project"}], "energy_above_that_mixture_meV_per_atom": 26}, "notes_on_the_results": {"notes": ["DFT reaches this structure both by itself and after a learned potential has taken the relaxation's first steps. No distortion of lower symmetry was looked for, except any that an order of spins or orbitals brings, so the crystal may be unstable against one.", "The crystal's relaxation moved far from the starting structure.", "Through its 6 Cl, Cd shares edges with 4 Cd. That count leaves out O.", "The strongest bonds, judged by their lengths, form chains and separate H₃O groups, and the shortest contact between those is H–Cl at 1.93 Å. Between atoms other than H it is O–Cl at 2.92 Å.", "No moments survive from a start with parallel spins.", "The band gap is indirect, from a point near k = (0, 0.18, 0) to Γ. At their nearest, the two edges' k-points lie 0.27 Å⁻¹ apart. The least direct gap lies at Γ. Here k is in the reciprocal axes of the conventional cell."]}, "run_times": {"relaxation_and_ground_state": ["The learned potential PET-MAD, first guess at the structure, which DFT may not use (32 atoms): 28 s on 4 vCPUs (AMD EPYC).", "r²SCAN+rVV10 single point, 2 runs (32 atoms, 16 k-points, spin-polarised): 9 to 12 s each on 16 vCPUs (AMD EPYC).", "r²SCAN+rVV10 relaxation, 4 runs (32 atoms): from 8 s (12 k-points, 5 steps) to 26 s (16 k-points, 10 steps) on 16 vCPUs (AMD EPYC), summing to 73 s.", "r²SCAN+rVV10 single point with band energies, 2 runs (32 atoms, 20 k-points): 10 s (bands at 13 k-points) and 19 s (bands at 61 k-points) on 16 vCPUs (AMD EPYC).", "Together these used 35 vCPU-minutes."]}}